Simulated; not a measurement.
{"formula": "La2Mg4IrAg", "space_group": "Amm2", "property": "Bader charges", "method": {"name": "r²SCAN, with Bader's analysis of the density", "program": "our DFT code", "known_error": "In our tests on over 100 crystals, our DFT code's and VASP's mean charges of an element differed by 0.01 e in the median, and by about 0.3 e at most, in perchlorates, where our DFT code's match a calculation with all the electrons."}, "notes": ["Sites are numbered by element in the order of the structure's list, and are given only where an element's atoms differ by 0.05 e or more.", "A Bader charge is not an oxidation state: in a salt it's usually smaller, and in an alloy it also counts how the atoms share the space.", "Our own script averages the atoms' charges, and gives any maximum of the density on a bond between two like atoms of a non-metal or metalloid to those atoms.", "Electrons between the atoms, as in an electride, count as an atom's unless the density has a maximum there.", "The values leave out spin–orbit coupling."], "structure": {"cell": {"a": 8.39, "b": 4.378, "c": 10.465}, "sites": [["La", "2a", 0, 0, 0], ["La", "2b", 0.5, 0, 0.1194], ["Mg", "4c", 0.1863, 0, 0.7156], ["Mg", "4c", 0.2937, 0, 0.4058], ["Ir", "2a", 0, 0, 0.2802], ["Ag", "2b", 0.5, 0, 0.8328]], "relaxed_in": "r²SCAN", "starting_structure": "a calculated one from the Open Quantum Materials Database"}, "values": {"mean_charges_e": {"La": 1.17, "Mg": 0.98, "Ir": -3.65, "Ag": -2.6}, "charges_of_unlike_sites_e": {"La1": 1.21, "La2": 1.14, "Mg1": 1.09, "Mg2": 0.86}, "mean_basin_volumes_Å3": {"La": 26.8, "Mg": 12.9, "Ir": 46.3, "Ag": 40.8}}, "ground_state": {"method": "r²SCAN", "program": "our DFT code", "energy_above_hull_meV_per_atom": 9, "magnetic_order": "none"}, "run_times": {"this_property": ["Our DFT code, r²SCAN single point with Bader charges (8 atoms, 480 k-points): 25 s on 4 vCPUs (AMD EPYC)."]}}